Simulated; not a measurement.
{"formula": "LaBiO3", "space_group": "R3c", "property": "Pockels effect", "method": {"name": "r²SCAN perturbation theory for χ⁽²⁾, the Raman tensors, the Born charges and the vibrations at Γ, in a clamped cell at 0 K and at low optical frequency", "program": "The DFT code, with our own scripts for combining those by Veithen, Gonze and Ghosez's formula", "known_error": "In our tests on ten bulk crystals with gaps over 1.5 eV in r²SCAN, a main entry was typically 16% from the measured one and 0.6 to 1.3 times it, but three or four times off against films of AlN and GaN, and other entries were rougher."}, "notes": ["r is in Voigt's notation, with x along a and z along c. Symmetry gives the entries that aren't listed, and all change sign in the inverted crystal.", "Each largest value is over all polarisations of the light and directions of the field. The field's sense, which isn't given, is the one that makes r positive, and its parts' signs follow that.", "A field E changes the refractive index n by −n³rE/2.", "Where a cation has a lone pair, as Pb, Bi and Sn can, r²SCAN can greatly overstate the polar distortion, as it did in PbTiO₃ and Sn₂P₂S₆.", "The tests that give the known error had no compound of Bi.", "The values leave out spin–orbit coupling.", "The remaining notes are on the crystal's structure and ground state.", "With spin–orbit coupling a gap in r²SCAN is usually too narrow, so it needn't be nearer the real one than the gap without."], "structure": {"cell": {"a": 6.343, "c": 14.748}, "sites": [["La", "6a", 0, 0, 0], ["Bi", "6a", 0, 0, 0.2247], ["O", "18b", 0.0137, 0.27, 0.1279]], "relaxed_in": "r²SCAN", "starting_structure": "a calculated one from the Materials Project"}, "values": {"largest_r_pm_per_V": 12.2, "largest_n3r_pm_per_V": 139, "largest_n3r_over_the_permittivity_along_the_field_pm_per_V": 6.24, "of_the_largest_r": {"light_polarised": "at θ = 48° from z and φ = −30° from x", "field": "at θ = 48° from z and φ = −30° from x", "electrons_part_pm_per_V": 1.27, "ions_part_pm_per_V": 10.9, "clamped_permittivity_along_the_field": 22.8, "vibrations_that_give_most": [{"frequency_cm-1": 213, "part_pm_per_V": 4.2, "kinetic_energy": "97% on O"}, {"frequency_cm-1": 214, "part_pm_per_V": 3.74, "kinetic_energy": "91% on O"}, {"frequency_cm-1": 85, "part_pm_per_V": 1.98, "kinetic_energy": "78% on Bi and 18% on La"}]}, "of_the_largest_n3r_over_the_permittivity": {"light_polarised": "at θ = 48° from z and φ = −30° from x", "field": "at θ = 36° from z and φ = −30° from x", "refractive_index": 2.251, "r_pm_per_V": 11.9, "electrons_part_pm_per_V": 1.23, "ions_part_pm_per_V": 10.6, "clamped_permittivity_along_the_field": 21.7, "vibrations_that_give_most": [{"frequency_cm-1": 213, "part_pm_per_V": 5.13, "kinetic_energy": "97% on O"}, {"frequency_cm-1": 214, "part_pm_per_V": 2.92, "kinetic_energy": "91% on O"}]}, "r_pm_per_V": {"r33": -9.51, "r13": -6.97, "r51": -6.96, "r22": -3.87}, "electrons_parts_pm_per_V": {"r33": -0.87, "r13": -0.74, "r51": -0.78, "r22": -0.39}, "ions_parts_pm_per_V": {"r33": -8.64, "r13": -6.23, "r51": -6.19, "r22": -3.49}, "refractive_indices_for_light_polarised": {"across c": 2.272, "along c": 2.225}}, "ground_state": {"method": "r²SCAN", "program": "dft", "energy_above_hull_meV_per_atom": 83, "magnetic_order": "none"}, "notes_on_the_results": {"notes": ["The electrons' response keeps r²SCAN's own gap, which is about 3.8 eV on its k-mesh, though a mesh can miss the band edges. The cell is clamped, as above its acoustic resonances, so the part that a piezoelectric strain adds is left out.", "The product n³r is largest for about the same light and field as r.", "The remaining notes are on the crystal's structure and ground state.", "Without spin–orbit coupling, a wide gap in r²SCAN of an oxide of Bi is typically within about 10% of the measured edge of absorption."]}, "run_times": {"this_property": ["r²SCAN DFPT Raman tensors and χ⁽²⁾ with their ground state (10 atoms, 3×3×3 k-mesh, 4×4×4 k-mesh for the density and further k-points of its own for the field's response): 62 s on 16 vCPUs (AMD EPYC).", "r²SCAN DFPT Γ-point phonons, permittivity and Born charges with their ground state (10 atoms, 4×4×4 k-mesh, further k-points of its own for the field's response): 52 s on 4 vCPUs (Intel Xeon 6975P-C).", "Together these used 20 vCPU-minutes."]}}